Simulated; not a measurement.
{"formula": "C9H8AgN5O3S2", "space_group": "P2_1", "property": "band gap under pressure", "method": {"name": "r²SCAN+rVV10, from cells of slightly less and more volume with the shape and atoms relaxed, at 0 K", "program": "dft", "known_error": "In our tests of r²SCAN on nine mostly stiff crystals without moments, the gap's dE/d ln V was on average 1.0 eV from the measured one and its dE/dP 7 meV per GPa, though a soft crystal's error per GPa can be many times that."}, "notes": ["Its molecules, chains or layers are only weakly bound to one another, so the modulus, and any slope per GPa, is rough.", "The remaining notes are on the crystal's structure and ground state.", "r²SCAN+rVV10 puts Cu's and Ag's filled d levels too high, so such a compound's gap is typically 0.6 to 1.1 eV too narrow, and can close."], "caution": "Some of these results are doubtful; see the notes after them.", "structure": {"cell": {"a": 7.182, "b": 8.708, "c": 9.999, "beta": 106.31}, "sites": [["Ag", "2a", 0.1482, 0.0006, 0.0346], ["C", "2a", 0.0482, 0.2157, 0.7665], ["C", "2a", 0.0936, 0.4814, 0.2893], ["C", "2a", 0.1073, 0.6704, 0.4605], ["C", "2a", 0.1572, 0.524, 0.428], ["C", "2a", 0.2149, 0.5013, 0.8098], ["C", "2a", 0.3276, 0.6655, 0.0503], ["C", "2a", 0.4345, 0.772, 0.2657], ["C", "2a", 0.4544, 0.0295, 0.7851], ["C", "2a", 0.4527, 0.1431, 0.6875], ["O", "2a", 0.2268, 0.1047, 0.3449], ["O", "2a", 0.3918, 0.1523, 0.1968], ["O", "2a", 0.4709, 0.2634, 0.3992], ["N", "2a", -0.0062, 0.2668, 0.6365], ["N", "2a", 0.0118, 0.075, 0.8091], ["N", "2a", 0.3248, 0.7855, 0.1336], ["N", "2a", 0.3636, 0.1735, 0.3151], ["N", "2a", 0.4356, 0.5402, 0.0832], ["H", "2a", 0.1247, 0.3693, 0.2544], ["H", "2a", 0.1507, 0.7138, 0.5665], ["H", "2a", 0.1113, 0.4929, 0.7067], ["H", "2a", 0.2412, 0.4453, 0.5052], ["H", "2a", 0.3638, 0.5117, 0.8048], ["H", "2a", 0.3696, 0.9251, 0.7583], ["H", "2a", 0.3684, 0.1322, 0.5797], ["H", "2a", 0.4267, 0.8664, 0.3349], ["S", "2a", 0.1545, 0.6738, 0.8869], ["S", "2a", 0.1882, 0.3287, 0.9037]], "relaxed_in": "r²SCAN+rVV10", "starting_structure": "a measured one from the Crystallography Open Database"}, "values": {"gap_slope_with_pressure_meV_per_GPa": -31.1, "gap_slope_with_log_volume_eV": 0.49, "least_direct_gap_slope_with_log_volume_eV": 1.0, "hydrostatic_bulk_modulus_GPa": 15.8}, "ground_state": {"method": "r²SCAN+rVV10", "program": "dft", "energy_above_hull_meV_per_atom": 398, "band_gap_eV": 2.82, "magnetic_order": "none"}, "notes_on_the_results": {"notes": ["With 2% less and more volume (steps of 0.02 in ln V), and the shape and atoms relaxed, the pressure changes by +0.35 and −0.29 GPa, which is a bulk modulus of 15.8 GPa. Each 1% of volume changes a by 0.58%, b by 0.25% and c by 0.26%, and the angles too.", "The r²SCAN+rVV10 gap changes by −10 meV when squeezed and by +10 meV when stretched, so dE/d ln V is 0.49 eV and dE/dP is −31.1 meV per GPa.", "The least direct gap changes by −20 meV when squeezed and by +19 meV when stretched, so its dE/d ln V is 1.00 eV and its dE/dP is −62.9 meV per GPa.", "A slope of under 1 eV in the volume is within the method's error, so even its sign is unsure.", "The remaining notes are on the crystal's structure and ground state.", "Its volume ends 6% smaller than in the measured structure from which it began. The calculation leaves out thermal and zero-point expansion."]}, "run_times": {"this_property": ["r²SCAN+rVV10 relaxation in a fixed cell, 9 runs (56 atoms, 72 k-points): from 40 s (1 step) to 5.0 min (11 steps) on 16 vCPUs, summing to 18 min.", "r²SCAN+rVV10 single point with band energies, 3 runs (56 atoms, 20 k-points, bands at 50 k-points): 24 to 30 s each on 16 vCPUs (AMD EPYC), summing to 84 s.", "Together these used 5.1 vCPU-hours."]}}